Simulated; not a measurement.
{"material": "amorphous Al₆₅Ca₁₉Si₁₆ oxynitride with 38% N", "nominal_atomic_percent": {"Al": 28.92, "Ca": 8.45, "N": 21.1, "O": 34.42, "Si": 7.12}, "how_its_cells_were_made": "The learned potential PET-MAD-S 1.6 cooled 6 melts of about 100 atoms (starting temperature 3500 to 4000 K) at 76 to 88 K/ps, with its pressure corrected to DFT's, to 45% of their starting temperature, and then to 300 K in a few ps. VASP, in r²SCAN+rVV10 without spin, then relaxed each glass's atoms and volume at 0 K. Springs kept the hot anions from pairing. So fast a quench leaves more disorder than a real glass has, and the composition may really crystallise or unmix.", "cells": 6, "density": {"method": "The volume that VASP's r²SCAN+rVV10 gave after the learned potential's quench.", "known_error": "It was 4% from the measured density (root mean square) in 45 oxide glasses and dense films.", "g_per_cm3": 3.01}, "thermal_conductivity": {"method": "Calculated by the harmonic theory of Allen and Feldman, in r²SCAN+rVV10 without spin, by our plane-wave PAW DFT code. That relaxed each cell's atoms again at its volume, to 0.003 eV/Å, and found its force constants by perturbation theory, at 500 eV and Γ. They were interpolated to 4×4×4 wavevectors, with the long-ranged forces of the Born charges. A mode's diffusivity sums its couplings to the others by the heat flux, and we gave that sum's delta function a Gaussian's standard deviation of 1.4 to 1.5 meV, which is four spacings of the lower half of the modes. The modes have Bose–Einstein statistics, and the structure is frozen at every temperature. Anharmonicity, the long free paths of sound waves, any electrons' heat and a film's interfaces are left out.", "known_error": "It usually reads low, and it failed its check on films. For about 55 bulk oxide glasses at room temperature, it gave a median 0.8 of the measured value, and 0.65 to 1.1 for eight in ten. About a quarter of those were measured as diffusivities, which we multiplied by our own heat capacities. For 19 oxide and nitride films the median was 0.8 too, but that range was 0.5 to 1.6, and it predicted the changes between one laboratory's films no better than assuming none. In–Zn and In–Ga–Zn oxides read 0.45 to 0.75, and no oxide of Hf or Zr could be checked. Other temperatures are nearly unchecked, and the cold values can be much lower still, as Si₃N₄'s was at 100 K.", "numerical_tests": "In tests on three to fourteen oxide cells each, other k-points, a higher cutoff or HSE06 moved the value at 300 K by under 2%. Twice the atoms moved Al₂O₃'s by 2%, and SiO₂'s by −1 ± 8%. VASP's force constants, with our own sum, agreed within 3% in two cells.", "cautions": ["Some of these results are doubtful; see the notes after them."], "at_300_k_w_per_m_k": 1.2, "its_standard_error_over_the_cells": 0.02, "by_cell_at_300_k_w_per_m_k": {"1": 1.13, "2": 1.25, "3": 1.25, "4": 1.18, "5": 1.22, "6": 1.19}, "thermal_diffusivity_at_300_k_mm2_per_s": 0.534, "by_temperature_w_per_m_k": {"100 K": 0.501, "150 K": 0.768, "200 K": 0.963, "250 K": 1.1, "300 K": 1.2, "400 K": 1.33, "500 K": 1.41, "600 K": 1.45}, "notes_on_the_results": {"cautions": ["In cell 5, halving or doubling the Gaussian changes the value at 100 K by 11%."]}}, "minimum_thermal_conductivity": {"method": "Cahill and Pohl's formula, for comparison, with the speeds of sound from Voigt's averages of VASP's r²SCAN+rVV10 elastic constants. For those a learned potential proposed how the ions follow a strain.", "known_error": "For about 75 oxides and nitrides, the value at 300 K was a median 1.0 times the measured one, and 0.7 to 1.6 for eight in ten. Such cells' Young's moduli average about a fifth under the measured ones, so the speeds are probably a tenth low.", "longitudinal_and_transverse_speeds_km_per_s": [7.92, 4.42], "at_300_k_w_per_m_k": 1.4, "at_high_temperature_w_per_m_k": 1.8}, "thermodynamics": {"method": "Our harmonic sums over the same r²SCAN+rVV10 modes of our DFT code, at constant volume.", "known_error": "They weren't checked against measurements. They leave out anharmonicity, expansion, the glass transition and the configurational entropy.", "heat_capacity_j_per_g_k": {"100 K": 0.231, "150 K": 0.396, "200 K": 0.538, "250 K": 0.656, "300 K": 0.749, "400 K": 0.879, "500 K": 0.958, "600 K": 1.01}, "vibrational_entropy_at_300_k_j_per_k_and_mole_of_atoms": 13.9, "zero_point_energy_mev_per_atom": 89.8}, "vibrations": {"method": "Our sums over the same harmonic r²SCAN+rVV10 modes and Allen–Feldman diffusivities of our DFT code, with the cells pooled. A participation ratio is 1 where all atoms share a mode's energy equally.", "known_error": "They weren't checked against measurements. In four cells of various glasses, VASP's wavenumbers agreed within about 5 cm⁻¹ (root mean square). So small a cell describes the lowest band poorly, and overstates a localised mode's participation ratio.", "columns": ["per cent of the modes", "their mean diffusivity in mm²/s", "per cent of the conductivity at 300 K", "their mean participation ratio at Γ", "per cent of the infrared intensity at Γ, by the Born charges of every cell"], "by_wavenumber_per_cm": {"0 to 100": [3.0, 1.15, 9.7, 0.17, 0.6], "100 to 200": [11.9, 0.709, 23.2, 0.35, 2.7], "200 to 300": [15.1, 0.644, 24.7, 0.46, 4.4], "300 to 400": [14.5, 0.57, 19.0, 0.48, 7.5], "400 to 500": [11.8, 0.424, 10.0, 0.43, 8.8], "500 to 600": [10.2, 0.348, 5.9, 0.38, 10.4], "600 to 700": [10.1, 0.242, 3.3, 0.3, 18.6], "700 to 800": [8.7, 0.205, 2.0, 0.22, 20.8], "800 to 900": [7.6, 0.204, 1.3, 0.18, 14.1], "900 to 1000": [5.0, 0.198, 0.6, 0.12, 7.7], "1000 to 1100": [1.8, 0.167, 0.2, 0.06, 3.6], "1100 to 1200": [0.3, 0.029, 0.0, 0.02, 0.8]}}, "dielectric_response": {"method": "Perturbation theory in r²SCAN+rVV10 by our DFT code, on a shifted 2×2×2 mesh, with the ions' part from the harmonic modes at Γ. One soft mode can dominate that part in a cell, so these are medians over every cell.", "known_error": "These weren't themselves checked against measurements. In 356 oxide cells both constants were a median 2% above those of a method in VASP, whose static constant erred by about 25% against measured oxides. That one was 1.6 to 1.8 times too high for five of nine films with much La or Zr, and only 0.4 to 0.6 of the four highest measured constants, those of Nb₂O₅, SrTa₂O₆, LaLuO₃ and a bismuth borate.", "electronic_dielectric_constant": 3.33, "static_dielectric_constant": 9.58, "mean_born_charges_e": {"Al": 2.61, "Ca": 2.41, "N": -2.29, "O": -1.99, "Si": 2.95}}, "run_times": ["r²SCAN+rVV10 relaxation, perturbation theory with a field and Allen–Feldman sums in our DFT code, 6 runs (99 to 101 atoms): 329 to 420 s each on 16 vCPUs (AMD EPYC)."]}